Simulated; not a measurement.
{"formula": "TaNiPd2", "space_group": "I4/mmm", "property": "relaxed structure and formation energy", "method": {"name": "r²SCAN", "program": "dft", "known_error": "On alloys and other crystals with few anions or none in our tests, it missed measured formation enthalpies by 0.05 eV per atom and volumes by 1.5% on average. Its competing phases and elements may have used any of our builds. Put on one zero, their energies agreed within 0.13 meV per atom in nine of ten, but about one magnetic run in fifty ended in another state."}, "notes": ["A learned potential took the relaxation's first steps, and DFT finished it. No distortion of lower symmetry was looked for, except any that an order of spins or orbitals brings, so the crystal may be unstable against one.", "The values with spin–orbit coupling rest on a further run, with no atom moved. All the others leave it out.", "The hull is built from a list of measured and predicted phases of these elements, in the same method. Most of those were relaxed by a learned potential and then loosely by DFT, which in a few left the potential's cell as it was.", "In our tests the cohesive energies of 22 transition metals missed by 0.4 eV per atom on average, and a compound carries its elements' errors in proportion.", "The states at the Fermi level are averaged over about 0.1 eV.", "The formation energy is relative to bcc Ta, ferromagnetic fcc Ni and fcc Pd (ferromagnetic in r²SCAN, unlike the real metal; the moments lower that metal by about 10 meV per Pd atom).", "Our list of phases has no other structure of this formula, so none was compared."], "values": {"formation_energy_eV_per_atom": -0.393, "energy_above_hull_meV_per_atom": 42, "cohesive_energy_eV_per_atom": 5.6, "band_gap_eV": 0.0, "states_at_fermi_level_per_eV_per_atom": 0.37, "unenhanced_sommerfeld_coefficient_mJ_per_K2_per_mol_of_atoms": 0.88, "density_g_per_cm3": 13.23, "volume_Å3_per_atom": 14.2, "magnetic_order": "none", "formation_energy_with_spin_orbit_eV_per_atom": -0.396, "band_gap_with_spin_orbit_eV": 0.0, "states_at_fermi_level_with_spin_orbit_per_eV_per_atom": 0.38, "dimensions_of_bonding": 3, "is_polar": false, "nearest_neighbours_Å": {"Pd–Pd": 2.68, "Ta–Ni": 2.68}, "neighbours": {"Ta": "4 Ni at 2.68 Å and 8 Pd at 2.74 Å [cuboctahedron]", "Ni": "4 Ta at 2.68 Å and 8 Pd at 2.74 Å [cuboctahedron]", "Pd": "4 Pd at 2.68 Å, 4 Ta at 2.74 Å and 4 Ni at 2.74 Å [cuboctahedron]"}, "shortest_distances_of_other_pairs_Å": {"Ta–Ta": 3.79, "Ni–Ni": 3.79}, "lowest_mixture_of_other_formulas": [{"formula": "TaPd3", "space_group": "I4/mmm", "share_of_atoms": 0.667, "formation_energy_eV_per_atom": -0.481, "structure_is_from": "the Materials Project"}, {"formula": "TaNi3", "space_group": "I4/mmm", "share_of_atoms": 0.333, "formation_energy_eV_per_atom": -0.341, "structure_is_from": "the Materials Project"}], "energy_above_that_mixture_meV_per_atom": 42}, "structure": {"cell": {"a": 3.794, "c": 7.888}, "sites": [["Ta", "2a", 0, 0, 0], ["Ni", "2b", 0, 0, 0.5], ["Pd", "4d", 0, 0.5, 0.25]], "relaxed_in": "r²SCAN", "before_relaxation": {"source": "a calculated one from the Open Quantum Materials Database", "space_group": "I4/mmm", "cell": {"a": 3.833, "c": 7.915}, "sites": [["Ta", "2a", 0, 0, 0], ["Ni", "2b", 0, 0, 0.5], ["Pd", "4d", 0, 0.5, 0.25]]}}, "notes_on_the_results": {"notes": ["No lower state came from starting with parallel or opposed spins."]}, "run_times": {"relaxation_and_ground_state": ["The learned potential PET-OMat, first guess at the structure, which DFT may not use (4 atoms): 10 s on 4 vCPUs (AMD EPYC).", "r²SCAN single point, 8 runs: from 4 s (4 atoms, 147 k-points, spin-polarised) to 30 s (8 atoms, 300 k-points, spin-polarised, light settings) on 4 vCPUs, summing to 76 s.", "r²SCAN relaxation (4 atoms, 800 k-points, 5 steps): 9 s on 4 vCPUs (AMD EPYC).", "r²SCAN relaxation (4 atoms, 3,888 k-points, 5 steps): 8 s on 16 vCPUs (AMD EPYC).", "r²SCAN single point with band energies (4 atoms, 864 k-points, bands at 301 k-points): 9 s on 4 vCPUs (AMD EPYC).", "r²SCAN single point with density of states (4 atoms, 15×15×15 k-mesh): 30 s on 4 vCPUs (Intel Xeon).", "r²SCAN+SOC single point with density of states (4 atoms, 15×15×15 k-mesh): 22 s on 16 vCPUs (AMD EPYC).", "Together these used 17 vCPU-minutes."]}}